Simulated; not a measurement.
{"material": "TaIr₃ on SiGe(110)", "family": "metallic compounds on silicon and germanium", "design": {"semiconductor": "SiGe", "face": "(110)", "contact": "TaIr3"}, "name": "TaIr₃ on SiGe(110)", "semiconductor": "SiGe", "semiconductor_face": "(110)", "contact": "TaIr3", "contact_structure": "relaxed from COD 1538001", "contact_space_group": "Pm-3m", "spin": "none, so any magnetic order is left out", "terminating_element": null, "segregated_element": null, "method": "Periodic cells of alternating semiconductor and contact, each with two interfaces and its own orientation of the contact, which takes the strain. The learned potential PET-MAD chose each cell's endings and arrangement. Our DFT code then relaxed all but the semiconductor's middle in r²SCAN (PAW, 480 eV). A barrier joins r²SCAN's Fermi level to the bulk's HSE06 band edges through the electrostatic potential in that middle, with spin–orbit coupling in the valence edge. It and the interface energy are means of the cell's two interfaces. The interface energy is against the bulk semiconductor and the strained contact, whose strain energy is the learned potential's, at the chemical potentials given, which are in the middle of any range that is left free, and against the pure element for any added atoms. That with no reservoir has each cell at the potentials that favour it least, of those that the two crystals allow. A relaxation has settled once its forces are under 0.12 eV/Å and the next step promises under 0.03 eV, or once they are under 0.35 eV/Å and two steps have gained under 0.03 eV.", "check_against_measurements": {"summary": "This method failed its comparison with measurements on such contacts. Against published barriers of 12 compound contacts on Si and Ge, half of them sputtered nitrides and most with one reading, it was 0.30 eV off (root mean square). The difference between two contacts was 0.36 eV off, which is worse than the 0.26 eV of predicting none, and had the right sign in only 7 of 18 pairs that differ by 0.2 eV or more. Three of the nitrides, including the worst miss, had an amorphous layer at the interface, which the calculation lacks, but it fails without them too. SiGe and interface energies are unchecked. So these values are this method's, and aren't known to be a real contact's.", "properties": {}}, "notes": ["with one cell, the barrier is that of the arrangement found, and another search could give a different one", "every interface is clean and at 0 K; the search lets the outer 3 to 4 Å of each crystal mix, which for a reactive metal can take up most or all of the contact, as that may be only 11 Å thick", "the search is short and can miss the lowest arrangement, and the barriers have no image lowering or band bending", "the k-mesh is shifted to leave out the zone's centre, so states at a band's very edge aren't sampled; a negative barrier means that the Fermi level lies in the band, and its size is rough", "VASP supplied the band edges' small steps from the k-mesh to the true extrema, and the spin–orbit shift", "SiGe is an ordered crystal, which stands for the alloy with equal parts"], "caution": "Some of these results are doubtful; see the notes after them.", "electron_barrier_eV": 0.92, "hole_barrier_eV": 0.12, "hse06_band_gap_eV": 1.03, "interface_energy_J_per_m2": 0.36, "interface_energy_with_no_reservoir_J_per_m2": 1.11, "values_are": "means over the cells", "cells_without_a_result": 0, "barrier_standard_error_eV": 0.14, "barrier_standard_error_is": "from the 0.14 eV by which such a contact's cells usually scatter", "chemical_potentials_against_the_elements_eV": {"Si": 0.01, "Ge": 0.01, "Ta": -1.51, "Ir": -0.5}, "cells": [{"contact_face": "(110)", "contact_strains_percent": [0.6, 0.6], "area_angstrom2": 43.5, "formula": "Ge26Ir26Si26Ta6", "electron_barrier_eV": 0.92, "hole_barrier_eV": 0.12, "interface_energy_J_per_m2": 0.36, "rough_electron_barriers_at_the_semiconductors_upper_and_lower_faces_from_the_field_in_its_middle_eV": [0.98, 0.86], "k_mesh": [4, 4, 1], "largest_force_eV_per_angstrom": 0.055, "relaxation_settled": true, "thickest_mixed_layer_angstrom": 0.7, "contact_atoms": 32, "contact_atoms_over_3.6_angstrom_from_the_semiconductors": 12, "structure_from_the_learned_potential": {"lattice_angstrom": [[3.921, 5.545, 0.0], [-3.921, 5.545, 0.0], [1.947, 1.236, 35.924]], "species": ["Ir", "Ir", "Ta", "Ta", "Ir", "Ir", "Ir", "Ir", "Si", "Si", "Ir", "Ir", "Ge", "Ge", "Ge", "Ge", "Si", "Si", "Si", "Si", "Ge", "Ge", "Si", "Si", "Ge", "Ge", "Si", "Si", "Ge", "Ge", "Si", "Si", "Ge", "Ge", "Si", "Si", "Ge", "Ge", "Si", "Si", "Ge", "Ge", "Si", "Si", "Ge", "Ge", "Si", "Si", "Ge", "Ge", "Si", "Si", "Ge", "Ge", "Ge", "Ge", "Si", "Si", "Ge", "Ge", "Ir", "Ir", "Si", "Si", "Ir", "Ir", "Ir", "Ir", "Ta", "Ta", "Ir", "Ir", "Ir", "Ir", "Ir", "Ir", "Ta", "Ta", "Ir", "Ir", "Ir", "Ir", "Ir", "Ir"], "cartesian_positions_angstrom": [[-1.953, 5.607, -15.286], [1.968, 5.607, -15.286], [-1.954, 8.431, -15.172], [1.967, 8.431, -15.172], [0.008, 7.068, -13.906], [0.008, 1.523, -13.906], [0.007, 4.295, -13.721], [0.008, 9.839, -13.721], [-1.952, 5.891, -12.94], [1.969, 5.891, -12.94], [-1.954, 8.217, -12.26], [1.966, 8.217, -12.26], [0.007, 3.768, -11.303], [0.007, 9.312, -11.303], [-1.955, 6.98, -10.014], [1.966, 6.98, -10.014], [0.005, 11.116, -9.723], [0.004, 5.572, -9.724], [-1.955, 8.309, -7.929], [1.966, 8.309, -7.929], [0.007, 9.712, -7.799], [0.007, 4.168, -7.799], [-3.918, 5.558, -5.862], [0.002, 5.558, -5.862], [-1.956, 6.949, -5.918], [1.964, 6.949, -5.918], [-1.96, 8.317, -3.921], [-1.96, 2.772, -3.921], [0.0, 9.703, -3.921], [0.0, 4.158, -3.921], [0.0, 0.0, -1.96], [0.0, 5.545, -1.96], [-1.96, 6.931, -1.96], [1.96, 6.931, -1.96], [-1.96, 8.317, 0.0], [-1.96, 2.772, 0.0], [0.0, 9.703, 0.0], [0.0, 4.158, 0.0], [-3.921, 5.545, 1.96], [0.0, 5.545, 1.96], [-1.96, 6.931, 1.96], [1.96, 6.931, 1.96], [1.96, 2.772, 3.921], [-1.96, 2.772, 3.921], [0.0, 9.703, 3.921], [0.0, 4.158, 3.921], [-3.924, 5.52, 5.928], [-0.004, 5.52, 5.928], [-1.962, 6.916, 5.857], [1.958, 6.916, 5.857], [-1.967, 2.766, 7.798], [1.953, 2.766, 7.798], [-0.006, 4.172, 7.937], [-0.005, 9.716, 7.937], [1.954, 6.876, 9.674], [-1.966, 6.876, 9.674], [-0.006, -0.064, 10.065], [-0.006, 5.48, 10.065], [-1.966, 3.205, 11.252], [1.955, 3.205, 11.252], [-0.005, 9.858, 12.182], [-0.005, 4.313, 12.182], [-0.004, 1.075, 12.895], [-0.004, 6.619, 12.895], [-1.966, 8.196, 13.662], [1.955, 8.196, 13.662], [1.954, 5.424, 13.866], [-1.966, 5.424, 13.866], [-0.007, 4.068, 15.145], [-0.007, 9.613, 15.146], [-0.006, 1.345, 15.238], [-0.006, 6.89, 15.238], [1.956, 5.474, 16.563], [-1.965, 5.474, 16.563], [1.954, 2.705, 16.568], [-1.966, 2.705, 16.568], [-0.007, 1.323, 17.942], [-0.007, 6.868, 17.942], [-0.005, 4.095, 17.938], [-0.005, 9.639, 17.938], [1.954, 2.714, 19.315], [-1.966, 2.714, 19.315], [-1.967, 5.483, 19.314], [1.954, 5.483, 19.314]]}, "structure_relaxed_in_r2scan": {"lattice_angstrom": [[3.921, 5.545, 0.0], [-3.921, 5.545, 0.0], [1.945, 1.234, 35.901]], "species": ["Ir", "Ir", "Ta", "Ta", "Ir", "Ir", "Ir", "Ir", "Si", "Si", "Ir", "Ir", "Ge", "Ge", "Ge", "Ge", "Si", "Si", "Si", "Si", "Ge", "Ge", "Si", "Si", "Ge", "Ge", "Si", "Si", "Ge", "Ge", "Si", "Si", "Ge", "Ge", "Si", "Si", "Ge", "Ge", "Si", "Si", "Ge", "Ge", "Si", "Si", "Ge", "Ge", "Si", "Si", "Ge", "Ge", "Si", "Si", "Ge", "Ge", "Ge", "Ge", "Si", "Si", "Ge", "Ge", "Ir", "Ir", "Si", "Si", "Ir", "Ir", "Ir", "Ir", "Ta", "Ta", "Ir", "Ir", "Ir", "Ir", "Ir", "Ir", "Ta", "Ta", "Ir", "Ir", "Ir", "Ir", "Ir", "Ir"], "cartesian_positions_angstrom": [[-1.951, 5.614, -15.283], [1.97, 5.614, -15.283], [-1.951, 8.442, -15.18], [1.969, 8.442, -15.18], [0.009, 7.06, -13.897], [0.009, 1.516, -13.897], [0.009, 4.275, -13.709], [0.009, 9.82, -13.709], [-1.951, 5.908, -12.95], [1.97, 5.907, -12.95], [-1.951, 8.217, -12.27], [1.97, 8.217, -12.27], [0.009, 3.749, -11.29], [0.009, 9.294, -11.29], [-1.953, 6.997, -9.977], [1.968, 6.997, -9.977], [0.008, 11.121, -9.725], [0.008, 5.576, -9.725], [-1.955, 8.318, -7.898], [1.966, 8.318, -7.898], [0.006, 9.717, -7.786], [0.006, 4.173, -7.786], [-3.918, 5.555, -5.851], [0.003, 5.555, -5.851], [-1.957, 6.944, -5.909], [1.963, 6.944, -5.909], [-1.96, 8.317, -3.921], [-1.96, 2.772, -3.921], [0.0, 9.703, -3.921], [0.0, 4.158, -3.921], [0.0, 0.0, -1.96], [0.0, 5.545, -1.96], [-1.96, 6.931, -1.96], [1.96, 6.931, -1.96], [-1.96, 8.317, 0.0], [-1.96, 2.772, 0.0], [0.0, 9.703, 0.0], [0.0, 4.158, 0.0], [-3.921, 5.545, 1.96], [0.0, 5.545, 1.96], [-1.96, 6.931, 1.96], [1.96, 6.931, 1.96], [1.96, 2.772, 3.921], [-1.96, 2.772, 3.921], [0.0, 9.703, 3.921], [0.0, 4.158, 3.921], [-3.923, 5.526, 5.916], [-0.002, 5.526, 5.916], [-1.962, 6.915, 5.844], [1.958, 6.915, 5.844], [-1.964, 2.752, 7.779], [1.957, 2.752, 7.779], [-0.004, 4.157, 7.914], [-0.004, 9.701, 7.914], [1.955, 6.86, 9.68], [-1.966, 6.86, 9.68], [-0.005, -0.095, 10.028], [-0.005, 5.45, 10.028], [-1.967, 3.227, 11.25], [1.954, 3.227, 11.25], [-0.006, 9.876, 12.194], [-0.006, 4.331, 12.194], [-0.006, 1.074, 12.916], [-0.006, 6.618, 12.916], [-1.967, 8.227, 13.662], [1.953, 8.227, 13.662], [1.954, 5.442, 13.865], [-1.967, 5.442, 13.865], [-0.006, 4.069, 15.159], [-0.006, 9.614, 15.159], [-0.007, 1.351, 15.249], [-0.007, 6.896, 15.249], [1.954, 5.487, 16.57], [-1.967, 5.487, 16.57], [1.954, 2.704, 16.587], [-1.967, 2.704, 16.587], [-0.007, 1.328, 17.936], [-0.007, 6.872, 17.936], [-0.007, 4.099, 17.931], [-0.007, 9.644, 17.931], [1.954, 2.711, 19.301], [-1.967, 2.711, 19.301], [-1.967, 5.495, 19.284], [1.954, 5.495, 19.284]]}}], "notes_on_the_results": {"notes": ["at hole barriers under 0.13 eV the Fermi level is inside r²SCAN's own valence band, whose holes may hold the barrier up", "the search could add or remove atoms at the chemical potentials given, as if from a reservoir, and the interface energy includes what that gained; had the two crystals been their only source, with pure elements left over, the same cells would give 1.11 J/m², or less if those elements reacted in turn"]}, "run_times": ["structure search with the learned potential PET-MAD, 5 runs (84 to 192 atoms): 522 to 1,022 s each on 16 vCPUs (AMD EPYC, Intel Xeon).", "r²SCAN relaxation in our DFT code (84 atoms): 46 s on 16 vCPUs (AMD EPYC).", "r²SCAN single point in our DFT code (84 atoms): 157 s on 16 vCPUs (AMD EPYC)."]}